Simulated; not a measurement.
{"formula": "Mg4HgI8", "space_group": "C2/m", "property": "relaxed structure and formation energy", "method": {"name": "r²SCAN+rVV10", "program": "our DFT code"}, "notes": ["A learned potential took the relaxation's first steps, and DFT finished it. No distortion of lower symmetry was looked for, except any that an order of spins or orbitals brings, so the crystal may be unstable against one.", "The values with spin–orbit coupling rest on a further run, with no atom moved. All the others leave it out. In our tests on six compounds, our DFT code and VASP differed by 0.01 eV per atom on average in the coupling's effect on the formation energy.", "The hull is built from a list of measured and predicted phases of these elements, in the same method. Most of those were relaxed by a learned potential and then loosely by DFT, which in a few left the potential's cell as it was.", "A label such as Mg1 counts that element's sites, in the structure's order.", "The formation energy is relative to hcp Mg, solid Hg and solid I₂.", "Our list of phases has no other structure of this formula, so none was compared.", "The gap of a halide in r²SCAN+rVV10 is typically 25 to 35% too narrow, by our tests."], "values": {"formation_energy_eV_per_atom": -1.072, "energy_above_hull_meV_per_atom": 56, "cohesive_energy_eV_per_atom": 2.58, "band_gap_eV": 3.47, "gap_is_direct": false, "least_direct_gap_eV": 3.5, "density_g_per_cm3": 4.85, "volume_Å3_per_atom": 34.56, "magnetic_order": "none", "formation_energy_with_spin_orbit_eV_per_atom": -1.048, "band_gap_with_spin_orbit_eV": 3.45, "least_direct_gap_with_spin_orbit_eV": 3.47, "dimensions_of_bonding": 3, "is_polar": false, "nearest_neighbours_Å": {"Mg–I": 2.87, "Hg–I": 4.05}, "neighbours": {"Mg1 and Mg2": "6 I at 2.87 to 3.00 Å [MgI₆ octahedron, angles 87 to 93°]", "Hg": "10 I (2 at 4.05, 4 at 4.14 and 4 at 4.15 Å)", "I1": "3 Mg (2 at 2.89 and 1 at 3.00 Å) and 1 Hg at 4.05 Å", "I2 and I3": "3 Mg at 2.91 to 2.94 Å and 2 Hg at 4.14 to 4.15 Å", "I4": "3 Mg (2 at 2.87 and 1 at 2.96 Å)"}, "lowest_mixture_of_other_formulas": [{"formula": "MgI2", "space_group": "P-3m1", "share_of_atoms": 0.923, "formation_energy_eV_per_atom": -1.223, "structure_is_from": "the Materials Project"}, {"formula": "Hg", "share_of_atoms": 0.077}], "energy_above_that_mixture_meV_per_atom": 56}, "structure": {"cell": {"a": 20.207, "b": 4.173, "c": 13.861, "beta": 129.74}, "sites": [["Mg", "4i", 0.1494, 0, 0.4679], ["Mg", "4i", 0.3342, 0, 0.1674], ["Hg", "2a", 0, 0, 0], ["I", "4i", 0.0403, 0, 0.7491], ["I", "4i", 0.2939, 0, 0.9227], ["I", "4i", 0.3365, 0, 0.6649], ["I", "4i", 0.3725, 0, 0.412]], "relaxed_in": "r²SCAN+rVV10", "before_relaxation": {"source": "a calculated one from the Alexandria database", "space_group": "C2/m", "cell": {"a": 20.88, "b": 4.22, "c": 14.398, "beta": 130.47}, "sites": [["Mg", "4i", 0.1526, 0, 0.4755], ["Mg", "4i", 0.335, 0, 0.1674], ["Hg", "2a", 0, 0, 0], ["I", "4i", 0.0411, 0, 0.7432], ["I", "4i", 0.2911, 0, 0.9248], ["I", "4i", 0.3382, 0, 0.658], ["I", "4i", 0.3675, 0, 0.4077]]}}, "notes_on_the_results": {"notes": ["Through its 6 I, Mg1 shares a face with 1 Hg, edges with 4 Mg, and corners with 4 Mg (Mg–I–Mg 129 to 130°) and 4 Hg. Through its 6 I, Mg2 shares edges with 4 Mg and 3 Hg, and corners with 4 Mg (Mg–I–Mg 129 to 130°) and 2 Hg. Through its 10 I, Hg shares faces with 2 Mg and 2 Hg, edges with 6 Mg, and corners with 12 Mg.", "No moments survive from a start with parallel spins.", "The band gap is indirect, from a point near k = (0, 0.45, 0) to the zone-boundary point k = (0.5, 0.5, −0.5). At their nearest, the two edges' k-points lie 0.24 Å⁻¹ apart. The least direct gap lies at the zone-boundary point k = (0.5, 0.5, −0.5). Here k is in the reciprocal axes of the conventional cell."], "on_the_method": {"known_error": "On compounds with a large volume per atom in our tests, it missed measured formation enthalpies by 0.06 eV per atom and volumes by 1.7% on average. Its competing phases and elements may have used any of our builds. Put on one zero, their energies agreed within 0.13 meV per atom in nine of ten, but about one magnetic run in fifty ended in another state."}}, "run_times": {"relaxation_and_ground_state": ["The learned potential PET-MAD, first guess at the structure, which DFT may not use (13 atoms): 8 s on 4 vCPUs (AMD EPYC).", "Our DFT code, r²SCAN+rVV10 single point, 2 runs (13 atoms, 24 k-points): 15 s and 40 s (spin-polarised) on 4 vCPUs (Intel Xeon).", "Our DFT code, r²SCAN+rVV10 relaxation, 2 runs (13 atoms): 25 s (96 k-points, 2 steps) and 29 s (24 k-points, 6 steps) on 16 vCPUs (Intel Xeon).", "Our DFT code, r²SCAN+rVV10 single point with band energies, 2 runs (13 atoms, 24 k-points): 12 s (bands at 31 k-points) and 24 s (bands at 63 k-points) on 16 vCPUs (Intel Xeon).", "Our DFT code, r²SCAN+rVV10+SOC single point with band energies (13 atoms, 24 k-points, bands at 11 k-points): 13 s on 16 vCPUs (Intel Xeon).", "Together these used 32 vCPU-minutes."]}}